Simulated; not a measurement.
{"title": "Cu dissolved in ZrC", "series": ["Cu in conducting carbides, between the sites", "Cu in conducting carbides, on a metal's site", "Cu in conducting carbides, on a non-metal's site", "Guests in ZrC, between the sites", "Guests in ZrC, on the C site", "Guests in ZrC, on the Zr site"], "method": "Plane-wave PAW DFT in our DFT code, in a neutral periodic cell of the ideal crystal, of fixed size, at 0 K, with no zero-point energy or spin–orbit coupling. The learned potentials PET-MAD-S 1.6 and PET-OMat-S 1.0 proposed starting structures, and give none of the values. r²SCAN relaxed them with quicker settings: a 2×2×2 k-mesh, a smearing of 0.2 eV, coarser grids, larger cores for a host's late metals, and plane waves that fade out around 390 eV. r²SCAN's energies are single points at those structures, on a 5×5×5 mesh (interpolated from a coarser one) with that cutoff at 450 eV and a search for lower electronic and magnetic states, and are extrapolated from a smearing of 0.1 eV to none. PBEsol, RPBE and optB86b-vdW gave single points on the coarse mesh, with spin only where r²SCAN has moments and with those structures stretched to each one's own lattice, and take r²SCAN's correction for the mesh.", "definitions": "A solution energy is that of putting one guest atom in the crystal, and is positive where that costs energy. The guest comes from face-centred cubic Cu. A removed host atom goes to a reservoir at either of two limits. Each is where the host meets that pure element (hexagonal close-packed Zr; diamond) or, if that comes first, where the other element's vacancies cost nothing. Each method has its own limits, which are named as in r²SCAN. These are outer bounds, which ignore antisites, the host's other compounds and any that the guest would form. A relaxation volume is by how much the defect would swell a free crystal, from the cell's pressure. The strain energy is roughly what that swelling would take off the solution energy, and hasn't been taken off. A route's highest saddle includes the making of any vacancy, and so is its activation energy in equilibrium, along its easiest direction. Routes and sites that aren't listed aren't compared, and may be lower.", "known_errors": "These solution energies haven't been checked against measurements. Interstitials' barriers in compounds haven't been checked against measurements. In compounds, activation energies were on average 51% off the measured ones, and 9 of 10 were too high. That misses our mark for the values. In tests, a final mesh 1.6 times as dense moved 9 solution energies by 0.03 eV on average (0.9% of their size, and 0.06 eV at most). Cells of twice the size moved 15 solution energies by 0.05 eV on average (1.4% of their size, and 0.19 eV at most). VASP in our DFT code's place moved 9 solution energies by 0.01 eV on average (0.3% of their size, and 0.03 eV at most).", "doubts": ["Some of these results are doubtful; see the notes after them."], "host": {"name": "ZrC", "structure": "rock salt", "space_group": "Fm-3m (225)", "r²SCAN lattice constants, Å": [4.712, 4.712, 4.712], "r²SCAN bulk modulus, GPa": 230, "supercell": "128 sites, at least 13.33 Å from their images", "formation energy, eV per atom": {"r²SCAN": -1.06, "PBEsol": -0.93, "RPBE": -0.92, "optB86b-vdW": -0.99}, "r²SCAN mean Bader charges, e": {"Zr": 2.0, "C": -2.0}, "r²SCAN chemical potentials, in eV from the pure elements'": {"Zr-rich (where C vacancies cost nothing)": {"Zr": -0.98, "C": -1.14}, "C-rich": {"Zr": -2.13, "C": 0.0}}}, "sites": {"on the Zr site": {"solution energy, eV": {"against pure Zr": {"r²SCAN": 7.27, "PBEsol": 7.17, "RPBE": 6.78, "optB86b-vdW": 7.06}, "Zr-rich (where C vacancies cost nothing)": {"r²SCAN": 6.29, "PBEsol": 6.27, "RPBE": 5.81, "optB86b-vdW": 6.27}, "C-rich": {"r²SCAN": 5.15, "PBEsol": 5.31, "RPBE": 4.94, "optB86b-vdW": 5.08}}, "agreement": "r²SCAN, PBEsol, RPBE and optB86b-vdW put its value against pure Zr from 6.78 to 7.27 eV, a spread of 7% of r²SCAN's value.", "in r²SCAN": {"guest's nearest atoms' distances, Å": {"C": [2.39, 2.39, 2.39, 2.39, 2.39, 2.39]}, "guest's Bader charge, e": 0.69, "guest's Bader volume, Å³": 11.2, "guest's moment, μB": 0.37, "relaxation volume, Å³": -3.4, "those distances in the perfect crystal, Å": {"C": [2.36, 2.36, 2.36, 2.36, 2.36, 2.36]}, "guest's distance from the site, Å": 0.0, "largest move of a host atom, Å": 0.04, "strain energy of the fixed cell, eV": 0.0, "atoms around the guest (x y z from it, Å)": "C 0.00 0.00 2.39; C 0.00 0.00 -2.39; C 0.00 2.39 0.00; C -2.39 0.00 0.00; C 2.39 0.00 0.00; C 0.00 -2.39 0.00; Zr 0.00 2.33 2.33; Zr 2.34 2.33 0.00; Zr 2.34 0.00 2.33; Zr -2.34 2.34 0.00; Zr -2.34 0.00 -2.34; Zr -2.34 0.00 2.34; Zr 0.00 2.34 -2.34; Zr -2.34 -2.34 0.00; Zr 0.00 -2.34 -2.34; Zr 2.34 0.00 -2.34; Zr 0.00 -2.34 2.34; Zr 2.34 -2.34 0.00"}}, "on the C site": {"solution energy, eV": {"against pure C": {"r²SCAN": 3.08, "PBEsol": 2.84, "RPBE": 2.82, "optB86b-vdW": 2.89}, "Zr-rich (where C vacancies cost nothing)": {"r²SCAN": 1.94, "PBEsol": 1.87, "RPBE": 1.95, "optB86b-vdW": 1.71}, "C-rich": {"r²SCAN": 3.08, "PBEsol": 2.84, "RPBE": 2.82, "optB86b-vdW": 2.89}}, "agreement": "r²SCAN, PBEsol, RPBE and optB86b-vdW put its value against pure C from 2.82 to 3.08 eV, a spread of 8% of r²SCAN's value.", "in r²SCAN": {"guest's nearest atoms' distances, Å": {"Zr": [2.54, 2.54, 2.54, 2.54, 2.54, 2.54]}, "guest's Bader charge, e": -0.96, "guest's Bader volume, Å³": 16.7, "guest's moment, μB": 0.0, "relaxation volume, Å³": 10.0, "those distances in the perfect crystal, Å": {"Zr": [2.36, 2.36, 2.36, 2.36, 2.36, 2.36]}, "guest's distance from the site, Å": 0.0, "largest move of a host atom, Å": 0.18, "strain energy of the fixed cell, eV": 0.04, "atoms around the guest (x y z from it, Å)": "Zr 0.00 0.00 -2.54; Zr -2.54 0.00 0.00; Zr 0.00 -2.54 0.00; Zr 2.54 0.00 0.00; Zr 0.00 2.54 0.00; Zr 0.00 0.00 2.54; C 0.00 -2.35 -2.35; C -2.35 0.00 -2.35; C -2.35 -2.35 0.00; C 2.35 2.35 0.00; C 2.35 0.00 2.36; C 0.00 2.35 2.36; C 2.36 0.00 -2.36; C 0.00 2.36 -2.36; C 2.36 -2.36 0.00; C -2.36 2.36 0.00; C -2.36 0.00 2.36; C 0.00 -2.36 2.36"}}, "added, as an interstitial": {"solution energy, eV": {"r²SCAN": 4.82, "PBEsol": 4.93, "RPBE": 4.96, "optB86b-vdW": 4.99}, "agreement": "r²SCAN, PBEsol, RPBE and optB86b-vdW put it from 4.82 to 4.99 eV, a spread of 4% of r²SCAN's value.", "in r²SCAN": {"form": "The guest lies off the sites, 2.04 Å from the nearest.", "guest's nearest atoms' distances, Å": {"C": [2.06, 2.06, 2.06, 2.06], "Zr": [2.31, 2.31, 2.31, 2.31]}, "guest's Bader charge, e": 0.11, "guest's Bader volume, Å³": 8.9, "guest's moment, μB": 0.0, "relaxation volume, Å³": 15.6, "atoms around the guest (x y z from it, Å)": "C -1.19 1.19 1.19; C 1.19 -1.19 1.19; C 1.19 1.19 -1.19; C -1.19 -1.19 -1.19; Zr 1.34 1.34 1.33; Zr -1.34 -1.34 1.33; Zr -1.34 1.33 -1.34; Zr 1.33 -1.34 -1.34", "strain energy of the fixed cell, eV": 0.1}}}, "compared": {"Zr-rich (where C vacancies cost nothing)": {"lowest of these sites": {"r²SCAN": "C site", "PBEsol": "C site", "RPBE": "C site", "optB86b-vdW": "C site"}, "each route's highest saddle over the guest on its lowest site, or in a pair with a vacancy where that lies lower, eV": {"as an interstitial": {"r²SCAN": 4.29, "PBEsol": 4.5, "RPBE": 4.35, "optB86b-vdW": 4.67}, "by Zr vacancies": {"r²SCAN": 12.57, "PBEsol": 12.61, "RPBE": 11.07, "optB86b-vdW": 13.21}, "by C vacancies": {"r²SCAN": 3.04, "PBEsol": 2.93, "RPBE": 2.81, "optB86b-vdW": 3.05}}, "such a pair's depth under the lowest site, with its vacancy paid for and with no clusters, eV": {"on C sites": {"r²SCAN": 0.12, "PBEsol": 0.11, "RPBE": 0.12, "optB86b-vdW": 0.11}}, "lowest of these routes": {"r²SCAN": "by C vacancies", "PBEsol": "by C vacancies", "RPBE": "by C vacancies", "optB86b-vdW": "by C vacancies"}}, "C-rich": {"lowest of these sites": {"r²SCAN": "C site", "PBEsol": "C site", "RPBE": "C site", "optB86b-vdW": "C site"}, "each route's highest saddle over the guest on its lowest site, eV": {"as an interstitial": {"r²SCAN": 3.03, "PBEsol": 3.42, "RPBE": 3.35, "optB86b-vdW": 3.37}, "by Zr vacancies": {"r²SCAN": 9.02, "PBEsol": 9.59, "RPBE": 8.33, "optB86b-vdW": 9.53}, "by C vacancies": {"r²SCAN": 4.06, "PBEsol": 3.78, "RPBE": 3.57, "optB86b-vdW": 4.13}}, "lowest of these routes": {"r²SCAN": "as an interstitial", "PBEsol": "as an interstitial", "RPBE": "as an interstitial", "optB86b-vdW": "as an interstitial"}}}, "notes_on_the_results": {"doubts": ["The route by Zr vacancies has doubts, which its own record lists."]}, "run_times": ["r²SCAN relaxation of the perfect supercell, in our DFT code (128 atoms): 56 s on 16 vCPUs (AMD EPYC).", "r²SCAN single points at the full cutoff, on the fine mesh with a search for lower electronic states, and on the coarse mesh, in our DFT code, 5 runs (128 to 129 atoms): 455 to 1,205 s each on 16 vCPUs (AMD EPYC).", "single points in PBEsol, RPBE, optB86b-vdW, in our DFT code, 4 runs (128 to 129 atoms): 121 to 1,117 s each on 8 vCPUs (AMD EPYC).", "relaxations of a reference crystal or molecule in each functional, in our DFT code, 8 runs (1 to 8 atoms): 5 to 15 s each on 8 vCPUs (AMD EPYC).", "a search for single sites' forms with the learned potential PET-OMat-S 1.0, which only proposes structures, 2 runs (128 atoms): 86 to 124 s each on 4 vCPUs (AMD EPYC).", "r²SCAN relaxations of one site, in our DFT code, 2 runs (128 atoms): 94 to 127 s each on 8 vCPUs (AMD EPYC).", "a search for forms and paths with the learned potential PET-OMat-S 1.0, which only proposes structures (129 atoms): 771 s on 8 vCPUs (AMD EPYC).", "a stretch of the search for the lowest path, which is many r²SCAN relaxations and elastic bands, in our DFT code (129 atoms): 1,127 s on 16 vCPUs (AMD EPYC).", "single points in HSE06, in our DFT code (129 atoms): 45 s on one H200."]}